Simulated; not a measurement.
{"defect": "a vacancy of Si", "place": "3.5 Å into the Si₀.₇₅Ge₀.₂₅ from interface 1, strained Si₀.₇₅Ge₀.₂₅(001) under SiO₂", "stack": "SiO₂ on strained Si₀.₇₅Ge₀.₂₅(001)", "series": ["the Si vacancy in a stack of SiO₂ on strained Si₀.₇₅Ge₀.₂₅(001), by its depth at interface 1, strained Si₀.₇₅Ge₀.₂₅(001) under SiO₂"], "model": "The clean cell has 208 atoms and is 10.9 × 10.9 Å in the plane. It repeats 18 Å of Si₀.₇₅Ge₀.₂₅ and 12 Å of amorphous SiO₂, with no vacuum. In the plane the Si₀.₇₅Ge₀.₂₅ has r²SCAN's lattice constant of Si (a = 5.444 Å). The alloy is ordered, but its atoms that bond to the film's anions are all Si, and so are those that bear H. Its band edges are those of a 16-atom cell of another order, which in r²SCAN lay within 0.06 eV (about 10% of the gap) of the mean of six random 64-atom ones. The film is one small, fully bonded network of about 2.2 g/cm³, which stands in for the glass. The channel's atoms with one, two and three bonds to O number 2, 5 and 2 at interface 1, and 2, 5 and 0 at interface 2. The cell has the bonds of a model of SiO₂ on Si(001). That is one of 48 networks that were annealed by switching bonds under a model of springs, with six H atoms on chosen sorts of site. The learned potential PET-MAD relaxed the lowest, and r²SCAN chose among eight for a low energy, a clean gap, a small field in the channel and a usual density. The cell was aged until 47 anneals and pushes with PET-MAD proposed nothing that r²SCAN put 0.01 eV lower. r²SCAN then relaxed its atoms and its period. A real interface has many local structures, and this is only one. The disorder of so small a cell leaves a built-in field of about 0.5 V/nm in the film, in HSE06, which shifts its levels with depth. The alloy's order has two planes of pure Si and two of half Ge in turn, which a trend with depth will follow. The three planes beside interface 2 have no Ge.", "method": "Plane-wave PAW DFT in our DFT code, with waves that fade out about a cutoff of 510 eV and end at 561, the one k-point (¼, ¼, ¼) and 0.01 eV of Gaussian smearing. The meta-GGA r²SCAN and the screened hybrid HSE06 each relaxed all the atoms, at a fixed lattice. The learned potential PET-MAD, which knows no charge, relaxed 72 starts near this site and proposed 32 forms. Rough neutral single points, and then the relaxed states' orbitals, suggested which charges could be stable with the Fermi level between about -0.2 and 1.2 eV on HSE06's scale below. No charge past ±4 was tried, nor past ±2 in a cell that differs from the clean one only by an O atom or an added H. r²SCAN relaxed the likeliest forms, and some that were built by rule, with the charge +4, +3, +2, +1, 0, −1, −2, −3 or −4. In each charge that it held, it also relaxed any new form among the lowest two that another learned potential found from those forms and 32 or more distortions. That search had two rounds, whose starts and forms are counted together, repeats included. The second had more and other distortions, and handed up to twice as many forms to r²SCAN. In the end each charge's Gaussian was moved across the layers from the defect's centre, by its fitted dipole over that charge and by 4 Å at most. The dipole was fitted again there, and that correction is the one used unless it gave a lower energy. The forms were then ranked again. HSE06 relaxed the lowest of them and further starts, with the charge +2, +1, 0, −1, −2 or −3. Each charge's lowest state was then solved again, in every functional, with a free spin and a search for lower electronic states. A charge counts only if it stays at the defect. Its periodic images are removed by this study's own solution of Komsa and Pasquarello's model, with a Gaussian charge and a fitted dipole between layers of calculated permittivity, lined up at the far atoms. As a check, HSE06 relaxed each state again in a cell of twice the area, without that search. A layer's band edges are calculated apart, in the same functional on a k-mesh, and lined up by the potential at its inner atoms. They are the bulk material's, and lack a thin layer's confinement, though a monolayer's are those of the lone sheet. A crystal's have r²SCAN's shift from spin–orbit coupling, which nothing else has, and a glass's lie in the tails of its bands. No energy has vibrations or temperature.", "known_errors": "Against 10 measured levels of dangling bonds at Si and SiC under SiO₂, HSE06 was 0.58 eV off on average (28% of the gap). That failed our check, as it did no better between like cases than predicting no change. On Si its +1/0 levels were on average 0.31 eV too low (28%), and its 0/−1 levels 0.13 eV too high (12%). On SiC those of a C adatom over a second-layer C, which may not be the measured centre, were 2.01 eV too high (62%). Against 46 measured levels of main-group defects in bulk crystals, placed in the middle of such stacks' channels, HSE06 gave a value for 43, and was 0.13 eV off on average (7% of the gap). That missed our marks, but beat predicting no change between like cases. Against 24 measured levels of transition metals placed likewise, HSE06 was 0.18 eV off on average (13% of the gap). That passed our check. Against 9 measured levels in insulators, which are less surely assigned, HSE06 gave a value for 7, and was 0.54 eV off on average (8% of the insulator's calculated gap), mostly too low. That missed our marks, but beat predicting no change between like cases. Against 36 measured valence offsets at insulators, HSE06 was 0.73 eV off on average (36% of their size), mostly too low. That missed our marks, but beat predicting no change between like cases. HSE06's isotropic hyperfine couplings were a median of 22% from 9 measured ones. That missed our marks, but beat predicting no change between like cases. A 4×4 k-mesh moved r²SCAN's formation energies of seven defects by up to 0.03 eV (about 1%) in a stack on Si that is 12 Å wide, and a Si vacancy's by 0.18 eV (about 5%) in one of 11 Å. The search for forms had one round unless the method says two, and it can miss a lower one, above all in a glass. After one round, a harder search put some charge over 0.1 eV lower in r²SCAN in 18 of 70 random defects, by 0.55 eV on average (19% of those formation energies) and up to 1.3. After two, a third round did so in 8 of 50 others, by 0.47 eV on average (23% of those formation energies) and up to 1.0. A state with fewer than two unpaired electrons had our DFT code's light search for lower electronic states, and its standard one lowered none of 180 such states. In 139 defects, VASP's r²SCAN levels on the same structures differed by 0.02 eV on average (0.8% of the first layer's HSE06 gap).", "notes": ["In HSE06's charge +2 every held start rebonded, so that the defect left the site at which it was made, or spread into the glass. A level to a charge that stayed includes that rearrangement, which needn't be undone when the carrier returns.", "In r²SCAN charge +1 lies 0.78 eV lower, by its relaxation alone, once the defect has moved to a site nearby, which isn't counted here.", "In r²SCAN charge 0 lies 0.47 eV lower, by its relaxation alone, once the defect has moved to a site nearby, which isn't counted here.", "In r²SCAN charge −1 lies 0.62 eV lower, by its relaxation alone, once the defect has moved to a site nearby, which isn't counted here.", "In r²SCAN charge −2 lies 0.64 eV lower, by its relaxation alone, once the defect has moved to a site nearby, which isn't counted here.", "In HSE06 these atoms have left their sites in the clean stack, by up to 1.6 Å: in charge 0 and −1, Si96. The energies and levels of such a charge include that rearrangement.", "In charge 0 and −1 the atoms ended in different forms in HSE06 and r²SCAN, so part of their difference is one of structure.", "A cell of twice the area moves HSE06's energy of charge −1 by +0.15 eV, so the values aren't converged to better than that.", "At a level outside the gap of Si₀.₇₅Ge₀.₂₅, one of the two charges would in time give its carrier to those bands. It stays at the defect here, since this thin cell's gap is wider or its own atoms hold it."], "conventions": "Edges, levels and orbitals count from each functional's own valence edge of Si₀.₇₅Ge₀.₂₅, where that layer comes nearest to the defect. A formation energy has the Fermi level there, and exchanges atoms with Si. A solid element has its r²SCAN structure, a dense k-mesh, and no spin unless it's Cr, Mn, Fe, Co or Ni. Atoms keep their numbers in the clean stack. The near atoms' places count from the defect's centre, with z across the layers. Each is at its periodic image nearest that, so a bond may cross the cell's edge. An IAO charge is an atom's charge in our DFT code's intrinsic atomic orbitals. A distortion includes any shift of whole layers against each other, which so small a cell can exaggerate.", "the_site_in_the_clean_stack_in_HSE06": {"atoms": [{"atom": "Si88", "bonds_angstrom": ["Si 2.355", "Si 2.362", "Si 2.368", "Ge 2.395"], "bond_angles_degrees": [104.7, 108.7, 109.3, 109.8, 110.5, 113.5], "iao_charge": 0.03}], "distances_between_its_neighbours_angstrom": [3.73, 3.86, 3.87, 3.88, 3.88, 3.98]}, "band_edges_eV": {"HSE06": {"Si₀.₇₅Ge₀.₂₅": {"valence": 0.0, "conduction": 0.91}, "amorphous SiO₂": {"valence": -3.73, "conduction": 3.74}}, "HISS": {"Si₀.₇₅Ge₀.₂₅": {"valence": 0.0, "conduction": 1.17}, "amorphous SiO₂": {"valence": -4.26, "conduction": 4.29}}, "TASK": {"Si₀.₇₅Ge₀.₂₅": {"valence": 0.0, "conduction": 0.84}, "amorphous SiO₂": {"valence": -3.55, "conduction": 4.94}}, "r²SCAN": {"Si₀.₇₅Ge₀.₂₅": {"valence": 0.0, "conduction": 0.57}, "amorphous SiO₂": {"valence": -3.13, "conduction": 3.23}}, "G₀W₀ from HSE06, in the bulk crystal, on HSE06's scale, with no like correction to the defect's levels": {"known_error": "G₀W₀'s edges aren't shown to be better than the hybrids'. It has no vertex terms or vibrations, its gap of Si is 1.41 eV, or 26% over the 1.12 measured at room temperature, and a start from r²SCAN made seven crystals' gaps 6 to 15% narrower.", "Si₀.₇₅Ge₀.₂₅": {"valence": -0.55, "conduction": 0.63}}}, "lowest held charges as the Fermi level rises through the gap of Si₀.₇₅Ge₀.₂₅": {"HSE06": ["0", "−1", "−2"], "HISS": ["0", "−1", "−2"], "TASK": ["0", "−1", "−2"], "r²SCAN": ["0", "−1", "−2"]}, "charge_transition_levels": [{"charges": "+2/+1", "eV": {"HSE06": -0.15, "HISS": -0.06, "TASK": -0.25, "r²SCAN": -0.21}, "against Si₀.₇₅Ge₀.₂₅": {"under the valence edge": ["HSE06", "HISS", "TASK", "r²SCAN"]}, "in_HSE06": {"both_charges_can_be_the_lowest": false, "mass_weighted_distortion_angstrom_root_u": 11.2, "note": "The two charges differ in their bonds, so the distortion and any relaxation energy include that rebonding, which may have a barrier.", "from the edges of Si₀.₇₅Ge₀.₂₅, eV": {"over_valence": -0.15, "under_conduction": 1.06}, "from the edges of amorphous SiO₂, eV": {"over_valence": 3.59, "under_conduction": 3.88}, "at the fixed atoms of charge +2": {"vertical_level_eV": -0.32}, "eV in a cell of twice the area": -0.07}}, {"charges": "+2/0", "eV": {"HSE06": -0.26, "HISS": -0.14, "TASK": -0.39, "r²SCAN": -0.34}, "against Si₀.₇₅Ge₀.₂₅": {"under the valence edge": ["HSE06", "HISS", "TASK", "r²SCAN"]}, "in_HSE06": {"both_charges_can_be_the_lowest": true, "mass_weighted_distortion_angstrom_root_u": 20.5, "note": "The two charges differ in their bonds, so the distortion and any relaxation energy include that rebonding, which may have a barrier.", "from the edges of Si₀.₇₅Ge₀.₂₅, eV": {"over_valence": -0.26, "under_conduction": 1.18}, "from the edges of amorphous SiO₂, eV": {"over_valence": 3.47, "under_conduction": 4.0}, "eV in a cell of twice the area": -0.26}}, {"charges": "+1/0", "eV": {"HSE06": -0.38, "HISS": -0.22, "TASK": -0.53, "r²SCAN": -0.47}, "against Si₀.₇₅Ge₀.₂₅": {"under the valence edge": ["HSE06", "HISS", "TASK", "r²SCAN"]}, "in_HSE06": {"both_charges_can_be_the_lowest": false, "mass_weighted_distortion_angstrom_root_u": 19.6, "note": "The two charges differ in their bonds, so the distortion and any relaxation energy include that rebonding, which may have a barrier.", "from the edges of Si₀.₇₅Ge₀.₂₅, eV": {"over_valence": -0.38, "under_conduction": 1.29}, "from the edges of amorphous SiO₂, eV": {"over_valence": 3.35, "under_conduction": 4.12}, "at the fixed atoms of charge +1": {"vertical_level_eV": 0.03, "relaxation_energy_eV": 0.41}, "eV in a cell of twice the area": -0.44}}, {"charges": "0/−1", "eV": {"HSE06": 0.43, "HISS": 0.65, "TASK": 0.31, "r²SCAN": 0.24}, "against Si₀.₇₅Ge₀.₂₅": {"in the gap": ["HSE06", "HISS", "TASK", "r²SCAN"]}, "in_HSE06": {"both_charges_can_be_the_lowest": true, "mass_weighted_distortion_angstrom_root_u": 2.3, "from the edges of Si₀.₇₅Ge₀.₂₅, eV": {"over_valence": 0.43, "under_conduction": 0.48}, "from the edges of amorphous SiO₂, eV": {"over_valence": 4.17, "under_conduction": 3.31}, "at the fixed atoms of charge 0": {"vertical_level_eV": 0.59, "relaxation_energy_eV": 0.16}, "at the fixed atoms of charge −1": {"vertical_level_eV": 0.28, "relaxation_energy_eV": 0.15}, "eV in a cell of twice the area": 0.61}}, {"charges": "−1/−2", "eV": {"HSE06": 0.75, "HISS": 1.15, "TASK": 0.39, "r²SCAN": 0.56}, "against Si₀.₇₅Ge₀.₂₅": {"in the gap": ["HSE06", "HISS", "TASK", "r²SCAN"]}, "in_HSE06": {"both_charges_can_be_the_lowest": true, "mass_weighted_distortion_angstrom_root_u": 18.4, "note": "The two charges differ in their bonds, so the distortion and any relaxation energy include that rebonding, which may have a barrier.", "from the edges of Si₀.₇₅Ge₀.₂₅, eV": {"over_valence": 0.75, "under_conduction": 0.16}, "from the edges of amorphous SiO₂, eV": {"over_valence": 4.49, "under_conduction": 2.98}, "at the fixed atoms of charge −1": {"vertical_level_eV": 1.09, "relaxation_energy_eV": 0.33}, "at the fixed atoms of charge −2": {"vertical_level_eV": 0.54, "relaxation_energy_eV": 0.22}, "eV in a cell of twice the area": 0.5}}], "U = E(q+1) + E(q−1) − 2E(q), in eV, by q": {"0": {"HSE06": 0.81, "HISS": 0.87, "TASK": 0.84, "r²SCAN": 0.71}, "−1": {"HSE06": 0.32, "HISS": 0.5, "TASK": 0.08, "r²SCAN": 0.32}}, "charge_states": [{"charge": "+2", "formation_energy_eV": {"HSE06": 4.47, "HISS": 4.68, "r²SCAN": 4.45}, "in_HSE06": {"net_spin_moment_mu_B": 0, "atoms": [{"atom": "Si80", "bonds_angstrom": {"Si96": 2.366, "Ge91": 2.409, "Si75": 2.429}, "bond_angles_degrees": [103.9, 105.4, 112.0], "iao_charge": 0.02, "iao_charge_in_the_clean_stack": 0.03}, {"atom": "Si75", "bonds_angstrom": {"Si72": 2.343, "Si83": 2.351, "Ge67": 2.38, "Si80": 2.429}, "bond_angles_degrees": [101.8, 105.6, 109.9, 110.8, 113.2, 114.7], "iao_charge": 0.04, "iao_charge_in_the_clean_stack": 0.02}, {"atom": "Si96", "bonds_angstrom": {"Si104": 2.341, "Si87": 2.344, "Si80": 2.366, "Ge103": 2.396}, "bond_angles_degrees": [98.4, 102.1, 110.4, 110.7, 115.9, 118.1], "iao_charge": -0.07, "iao_charge_in_the_clean_stack": -0.08}, {"atom": "Ge91", "bonds_angstrom": {"Si102": 2.364, "Si81": 2.373, "Si80": 2.409, "Si99": 2.423}, "bond_angles_degrees": [96.2, 100.3, 111.2, 111.7, 115.1, 118.9], "iao_charge": -0.18, "iao_charge_in_the_clean_stack": -0.21}, {"atom": "Si70", "bonds_angstrom": {"Si73": 2.319, "Si62": 2.324, "Ge59": 2.346}, "bond_angles_degrees": [112.3, 115.2, 117.2], "iao_charge": 0.14, "iao_charge_in_the_clean_stack": 0.02}, {"atom": "Ge71", "bonds_angstrom": {"Si64": 2.37, "Si79": 2.374, "Ge63": 2.407}, "bond_angles_degrees": [111.1, 113.3, 115.3], "iao_charge": 0.08, "iao_charge_in_the_clean_stack": -0.07}, {"atom": "Si85", "bonds_angstrom": {"Si94": 2.372, "Ge95": 2.403, "Si77": 2.472}, "bond_angles_degrees": [101.3, 108.3, 115.8], "iao_charge": 0.03, "iao_charge_in_the_clean_stack": 0.03}], "distances_across_the_defect_angstrom": {"Si80–Si96": 2.37, "Si80–Ge91": 2.41, "Si80–Si75": 2.43, "Si75–Ge91": 3.81, "Si75–Si96": 3.81, "Si96–Ge91": 3.96}, "new_bonds_angstrom": {"Si75–Si80": 2.43, "Si80–Ge91": 2.41, "Si80–Si96": 2.37}, "broken_bonds_angstrom": {"Si70–Si80": 4.03, "Ge71–Si80": 3.9, "Si80–Si85": 3.26}, "largest_move_of_a_host_atom_angstrom": {"within 5 Å": 2.15, "beyond": 0.15}, "localised_orbitals": [{"eV": -0.29, "spin": "both", "filling": 0.0, "share_on_the_near_atoms": 0.56, "largest_shares": {"Ge71": 0.16, "Si70": 0.14, "Si80": 0.09, "Si85": 0.06}}, {"eV": -0.08, "spin": "both", "filling": 0.0, "share_on_the_near_atoms": 0.61, "largest_shares": {"Si85": 0.21, "Si80": 0.15, "Si77": 0.06, "Si75": 0.04}}, {"eV": 0.2, "spin": "both", "filling": 0.0, "share_on_the_near_atoms": 0.48, "largest_shares": {"Si70": 0.23, "Ge71": 0.18, "Si79": 0.04, "Ge65": 0.04}}], "included_correction_for_periodic_images_eV": 0.11, "near_atoms_angstrom": {"Si80": [-0.21, -0.17, -0.04], "Si75": [1.18, 1.2, -1.48], "Ge91": [1.37, -1.42, 1.27], "Si96": [-1.44, 1.36, 1.28], "Si85": [-2.51, -2.49, -0.01], "Si83": [2.6, 2.58, -0.21], "Si72": [-0.06, 2.66, -2.84], "Si104": [-0.25, 2.93, 2.55], "Si87": [-2.78, 2.73, -0.07], "Si81": [2.79, -2.75, -0.09], "Ge67": [2.74, -0.02, -2.81], "Si99": [3.03, -0.22, 2.58], "Ge71": [-2.8, 0.15, -2.93], "Si102": [0.45, -3.22, 2.51], "Ge103": [-2.75, 0.4, 3.05], "Si70": [0.15, -2.91, -2.97], "Ge95": [-3.86, -1.02, 1.33], "Si89": [1.23, 3.93, 1.07], "O196": [0.31, 2.14, 3.86], "Si94": [-1.24, -4.1, 1.17], "Si73": [1.39, -4.11, -1.42], "Si79": [-4.13, 1.45, -1.47], "Ge59": [1.37, -1.37, -4.25], "Si64": [-1.31, 1.37, -4.31], "Si77": [-4.02, -3.93, -1.34], "Ge63": [-4.08, -1.43, -4.23], "Si62": [-1.39, -4.1, -4.25]}}, "change of HSE06's formation energy in a cell of twice the area, eV": -0.05}, {"charge": "+1", "formation_energy_eV": {"HSE06": 4.32, "HISS": 4.62, "r²SCAN": 4.24}, "in_HSE06": {"net_spin_moment_mu_B": 1, "atoms": [{"atom": "Si80", "bonds_angstrom": {"Si70": 2.374, "Ge71": 2.421, "Si85": 2.491}, "bond_angles_degrees": [99.4, 100.5, 106.1], "iao_charge": 0.02, "iao_charge_in_the_clean_stack": 0.03}, {"atom": "Si75", "bonds_angstrom": {"Si72": 2.369, "Ge67": 2.397, "Si83": 2.441}, "bond_angles_degrees": [96.5, 99.1, 107.7], "iao_charge": 0.01, "iao_charge_in_the_clean_stack": 0.02}, {"atom": "Si96", "bonds_angstrom": {"Si87": 2.288, "Si104": 2.307, "Ge103": 2.334}, "bond_angles_degrees": [109.5, 114.6, 125.5], "iao_charge": 0.07, "iao_charge_in_the_clean_stack": -0.08}, {"atom": "Ge91", "bonds_angstrom": {"Si102": 2.369, "Si81": 2.369, "Si99": 2.397}, "bond_angles_degrees": [96.9, 103.6, 112.4], "iao_charge": -0.21, "iao_charge_in_the_clean_stack": -0.21}], "distances_across_the_defect_angstrom": {"Si80–Si75": 2.8, "Si80–Ge91": 3.66, "Si75–Ge91": 3.74, "Si80–Si96": 4.18, "Si75–Si96": 4.24, "Si96–Ge91": 4.58}, "largest_move_of_a_host_atom_angstrom": {"within 5 Å": 0.6, "beyond": 0.26}, "hirshfeld_spins": {"Ge91": 0.42, "Si96": 0.07}, "hyperfine_couplings_MHz": [{"atom": "Ge91", "isotope": "Ge-73", "isotropic": -115.9, "principal_values": [-158.9, -94.9, -93.9]}, {"atom": "Si75", "isotope": "Si-29", "isotropic": -67.7, "principal_values": [-78.9, -63.2, -60.9]}, {"atom": "Si99", "isotope": "Si-29", "isotropic": -56.3, "principal_values": [-67.1, -51.5, -50.4]}, {"atom": "Si96", "isotope": "Si-29", "isotropic": -15.5, "principal_values": [-32.7, -7.7, -6.1]}], "localised_orbitals": [{"eV": -0.76, "spin": "up", "filling": 1.0, "share_on_the_near_atoms": 0.46, "largest_shares": {"Ge91": 0.14, "Si75": 0.05, "Si80": 0.04, "Ge71": 0.03}}, {"eV": 0.0, "spin": "down", "filling": 0.0, "share_on_the_near_atoms": 0.67, "largest_shares": {"Ge91": 0.21, "Si96": 0.18, "Si75": 0.05, "Si80": 0.03}}, {"eV": 0.31, "spin": "up", "filling": 0.0, "share_on_the_near_atoms": 0.58, "largest_shares": {"Si80": 0.15, "Si75": 0.13, "Si83": 0.07, "Si74": 0.06}}, {"eV": 0.35, "spin": "down", "filling": 0.0, "share_on_the_near_atoms": 0.59, "largest_shares": {"Si80": 0.16, "Si75": 0.15, "Si83": 0.08, "Si85": 0.07}}], "included_correction_for_periodic_images_eV": 0.03, "near_atoms_angstrom": {"Si80": [-0.95, -1.04, -1.44], "Si75": [0.99, 0.97, -1.53], "Ge91": [1.46, -1.45, 1.28], "Si96": [-1.81, 1.75, 1.55], "Si83": [2.46, 2.44, -0.24], "Si85": [-2.46, -2.47, -0.07], "Ge71": [-2.61, 0.05, -2.83], "Si72": [-0.07, 2.6, -2.88], "Si70": [0.07, -2.69, -2.81], "Ge67": [2.72, -0.05, -2.84], "Si87": [-2.81, 2.76, -0.24], "Si81": [2.82, -2.78, -0.14], "Si99": [3.05, -0.22, 2.59], "Si104": [-0.27, 3.07, 2.65], "Si102": [0.48, -3.23, 2.48], "Si89": [1.2, 3.9, 1.05], "Ge103": [-2.86, 0.34, 3.08], "O196": [0.31, 2.19, 3.89]}}, "change of HSE06's formation energy in a cell of twice the area, eV": 0.03, "higher_forms_without_the_electronic_search": {"r²SCAN": [{"eV_higher": 0.04, "net_spin_moment_mu_B": 1}]}}, {"charge": "0", "formation_energy_eV": {"HSE06": 3.94, "HISS": 4.4, "r²SCAN": 3.77}, "in_HSE06": {"net_spin_moment_mu_B": 0, "atoms": [{"atom": "Si80", "bonds_angstrom": {"Si70": 2.354, "Ge71": 2.399, "Si85": 2.511}, "bond_angles_degrees": [99.5, 101.3, 106.8], "iao_charge": 0.02, "iao_charge_in_the_clean_stack": 0.03}, {"atom": "Si75", "bonds_angstrom": {"Si72": 2.377, "Ge67": 2.394, "Si83": 2.475}, "bond_angles_degrees": [94.6, 101.7, 107.9], "iao_charge": 0.0, "iao_charge_in_the_clean_stack": 0.02}, {"atom": "Si96", "bonds_angstrom": {"O196": 1.667, "Si104": 2.341, "Ge103": 2.404, "Ge91": 2.645}, "bond_angles_degrees": [97.9, 98.2, 99.0, 102.9, 117.4, 135.5], "iao_charge": 0.54, "iao_charge_in_the_clean_stack": -0.08}, {"atom": "Ge91", "bonds_angstrom": {"Si102": 2.388, "Si99": 2.406, "Si81": 2.486, "Si96": 2.645}, "bond_angles_degrees": [91.8, 94.9, 95.0, 108.1, 113.1, 152.0], "iao_charge": -0.24, "iao_charge_in_the_clean_stack": -0.21}, {"atom": "Si87", "bonds_angstrom": {"Si78": 2.34, "Si79": 2.348, "Si104": 2.365, "Ge93": 2.422}, "bond_angles_degrees": [92.4, 96.6, 107.4, 107.7, 117.0, 136.1], "iao_charge": -0.06, "iao_charge_in_the_clean_stack": 0.02}, {"atom": "Si104", "bonds_angstrom": {"O144": 1.692, "Si89": 2.324, "Si96": 2.341, "Si87": 2.365}, "bond_angles_degrees": [98.3, 101.5, 107.1, 110.1, 115.5, 121.6], "iao_charge": 0.49, "iao_charge_in_the_clean_stack": 1.03}, {"atom": "O196", "bonds_angstrom": {"Si131": 1.625, "Si96": 1.667}, "bond_angles_degrees": [126.0], "iao_charge": -0.91, "iao_charge_in_the_clean_stack": -0.91}], "distances_across_the_defect_angstrom": {"Si96–Ge91": 2.65, "Si80–Si75": 2.82, "Si80–Ge91": 3.83, "Si75–Ge91": 3.92, "Si75–Si96": 4.09, "Si80–Si96": 4.2}, "new_bonds_angstrom": {"Si87–Si104": 2.36, "Ge91–Si96": 2.65, "Si96–O196": 1.67}, "broken_bonds_angstrom": {"Si87–Si96": 4.11, "Si104–O196": 3.06}, "largest_move_of_a_host_atom_angstrom": {"within 5 Å": 1.61, "beyond": 0.96}, "localised_orbitals": [{"eV": 0.56, "spin": "both", "filling": 0.0, "share_on_the_near_atoms": 0.59, "largest_shares": {"Si80": 0.17, "Si75": 0.16, "Si83": 0.07, "Si85": 0.07}}, {"eV": 1.55, "spin": "both", "filling": 0.0, "share_on_the_near_atoms": 0.41, "largest_shares": {"Si96": 0.09, "Ge91": 0.09, "Si81": 0.05, "Si104": 0.04}}], "included_correction_for_periodic_images_eV": 0.0, "near_atoms_angstrom": {"Si80": [-0.95, -0.95, -1.51], "Si75": [0.99, 1.09, -1.55], "Ge91": [1.28, -1.24, 1.59], "Si96": [-0.35, 0.73, 2.29], "Si104": [-0.96, 2.8, 1.38], "Si85": [-2.44, -2.41, -0.12], "Si83": [2.54, 2.48, -0.2], "Si81": [2.65, -2.46, -0.08], "Ge71": [-2.62, 0.16, -2.83], "Si70": [0.07, -2.54, -2.92], "O196": [0.48, 1.29, 3.62], "Ge67": [2.73, 0.09, -2.86], "Si72": [-0.08, 2.73, -2.89], "Si87": [-2.72, 3.0, -0.18], "Ge103": [-2.49, 0.12, 3.2], "Si89": [1.01, 3.89, 0.81], "Si102": [0.4, -3.28, 2.47], "Si99": [3.16, -0.4, 2.83], "Si79": [-4.03, 1.52, -1.45], "Si78": [-1.4, 4.23, -1.66], "O144": [-1.47, 3.84, 2.61], "Si131": [1.11, 0.38, 4.81], "Ge93": [-4.22, 4.25, 1.26]}}, "change of HSE06's formation energy in a cell of twice the area, eV": -0.03, "higher_forms_without_the_electronic_search": {"HSE06": [{"eV_higher": 0.07, "net_spin_moment_mu_B": 0}], "r²SCAN": [{"eV_higher": 0.13, "net_spin_moment_mu_B": 0, "new_bonds_angstrom": {"Si87–Si104": 2.37, "Ge91–Si96": 2.66, "Si96–O196": 1.67}, "broken_bonds_angstrom": {"Si87–Si96": 4.11, "Si104–O196": 3.06}}, {"eV_higher": 0.62, "net_spin_moment_mu_B": 0, "new_bonds_angstrom": {"Si75–Si80": 2.5, "Si83–Ge91": 2.56, "Si83–Si96": 2.35}, "broken_bonds_angstrom": {"Si74–Si83": 4.78, "Si83–Si92": 3.42}}]}}, {"charge": "−1", "formation_energy_eV": {"HSE06": 4.37, "HISS": 5.04, "r²SCAN": 4.01}, "in_HSE06": {"net_spin_moment_mu_B": 1, "atoms": [{"atom": "Si80", "bonds_angstrom": {"Si70": 2.356, "Ge71": 2.405, "Si85": 2.427}, "bond_angles_degrees": [100.2, 102.0, 103.1], "iao_charge": -0.1, "iao_charge_in_the_clean_stack": 0.03}, {"atom": "Si75", "bonds_angstrom": {"Si72": 2.377, "Ge67": 2.394, "Si83": 2.404}, "bond_angles_degrees": [95.5, 102.8, 104.7], "iao_charge": -0.11, "iao_charge_in_the_clean_stack": 0.02}, {"atom": "Si96", "bonds_angstrom": {"O196": 1.675, "Si104": 2.338, "Ge103": 2.406, "Ge91": 2.617}, "bond_angles_degrees": [97.5, 98.5, 99.8, 101.8, 117.2, 135.7], "iao_charge": 0.55, "iao_charge_in_the_clean_stack": -0.08}, {"atom": "Ge91", "bonds_angstrom": {"Si102": 2.388, "Si99": 2.408, "Si81": 2.482, "Si96": 2.617}, "bond_angles_degrees": [92.1, 95.0, 95.1, 107.6, 113.2, 152.1], "iao_charge": -0.21, "iao_charge_in_the_clean_stack": -0.21}, {"atom": "Si87", "bonds_angstrom": {"Si78": 2.342, "Si79": 2.35, "Si104": 2.363, "Ge93": 2.424}, "bond_angles_degrees": [92.2, 96.9, 107.4, 108.0, 116.9, 135.7], "iao_charge": -0.06, "iao_charge_in_the_clean_stack": 0.02}, {"atom": "Si104", "bonds_angstrom": {"O144": 1.698, "Si89": 2.33, "Si96": 2.338, "Si87": 2.363}, "bond_angles_degrees": [98.3, 101.3, 107.1, 109.7, 116.2, 121.4], "iao_charge": 0.49, "iao_charge_in_the_clean_stack": 1.03}, {"atom": "O196", "bonds_angstrom": {"Si131": 1.62, "Si96": 1.675}, "bond_angles_degrees": [126.1], "iao_charge": -0.91, "iao_charge_in_the_clean_stack": -0.91}], "distances_across_the_defect_angstrom": {"Si96–Ge91": 2.62, "Si80–Si75": 3.02, "Si80–Ge91": 3.74, "Si75–Ge91": 3.86, "Si75–Si96": 3.98, "Si80–Si96": 4.1}, "new_bonds_angstrom": {"Si87–Si104": 2.36, "Ge91–Si96": 2.62, "Si96–O196": 1.68}, "broken_bonds_angstrom": {"Si87–Si96": 4.1, "Si104–O196": 3.05}, "largest_move_of_a_host_atom_angstrom": {"within 5 Å": 1.6, "beyond": 1.03}, "hirshfeld_spins": {"Si80": 0.22, "Si75": 0.2, "Si85": 0.07, "Si83": 0.07}, "hyperfine_couplings_MHz": [{"atom": "Si80", "isotope": "Si-29", "isotropic": -479.8, "principal_values": [-520.4, -462.9, -456.1]}, {"atom": "Si75", "isotope": "Si-29", "isotropic": -475.5, "principal_values": [-512.3, -460.1, -454.2]}, {"atom": "Si85", "isotope": "Si-29", "isotropic": -113.4, "principal_values": [-125.9, -109.9, -104.5]}, {"atom": "Si83", "isotope": "Si-29", "isotropic": -93.6, "principal_values": [-105.3, -90.5, -85.0]}], "localised_orbitals": [{"eV": 0.31, "spin": "up", "filling": 1.0, "share_on_the_near_atoms": 0.62, "largest_shares": {"Si80": 0.18, "Si75": 0.18, "Si85": 0.07, "Si83": 0.07}}, {"eV": 1.08, "spin": "down", "filling": 0.0, "share_on_the_near_atoms": 0.6, "largest_shares": {"Si80": 0.18, "Si75": 0.16, "Si85": 0.07, "Si83": 0.07}}], "included_correction_for_periodic_images_eV": 0.03, "near_atoms_angstrom": {"Si80": [-1.01, -1.03, -1.4], "Si75": [1.06, 1.17, -1.45], "Ge91": [1.27, -1.23, 1.56], "Si96": [-0.34, 0.71, 2.25], "Si104": [-0.94, 2.79, 1.36], "Si85": [-2.5, -2.48, -0.15], "Si81": [2.65, -2.45, -0.1], "Si83": [2.6, 2.55, -0.22], "Ge71": [-2.6, 0.12, -2.79], "Si70": [0.01, -2.54, -2.88], "O196": [0.45, 1.28, 3.61], "Ge67": [2.73, 0.15, -2.83], "Si72": [-0.03, 2.74, -2.87], "Ge103": [-2.48, 0.09, 3.16], "Si87": [-2.71, 3.0, -0.19], "Si102": [0.38, -3.26, 2.45], "Si89": [1.04, 3.9, 0.82], "Si99": [3.15, -0.4, 2.82], "Si79": [-4.02, 1.51, -1.46], "Si78": [-1.39, 4.24, -1.68], "O144": [-1.47, 3.82, 2.6], "Si131": [1.09, 0.37, 4.79], "Ge93": [-4.21, 4.25, 1.24]}}, "change of HSE06's formation energy in a cell of twice the area, eV": 0.15, "higher_forms_without_the_electronic_search": {"HSE06": [{"eV_higher": 0.04, "net_spin_moment_mu_B": 1}], "r²SCAN": [{"eV_higher": 0.09, "net_spin_moment_mu_B": 1, "new_bonds_angstrom": {"Si87–Si104": 2.37, "Ge91–Si96": 2.63, "Si96–O196": 1.68}, "broken_bonds_angstrom": {"Si87–Si96": 4.11, "Si104–O196": 3.05}}, {"eV_higher": 0.84, "net_spin_moment_mu_B": 1, "new_bonds_angstrom": {"Si75–Si80": 2.52, "Si83–Si96": 2.52}, "broken_bonds_angstrom": {"Si74–Si83": 4.25, "Si83–Si92": 2.64}}]}}, {"charge": "−2", "formation_energy_eV": {"HSE06": 5.13, "HISS": 6.19, "r²SCAN": 4.57}, "in_HSE06": {"net_spin_moment_mu_B": 0, "atoms": [{"atom": "Si80", "bonds_angstrom": {"Si85": 2.604, "Si75": 2.627, "Si70": 2.631, "Ge71": 2.66, "Ge91": 2.677}, "iao_charge": 0.14, "iao_charge_in_the_clean_stack": 0.03}, {"atom": "Si75", "bonds_angstrom": {"Si72": 2.351, "Si83": 2.374, "Ge67": 2.386, "Si80": 2.627}, "bond_angles_degrees": [97.1, 100.6, 108.6, 109.0, 109.1, 130.9], "iao_charge": -0.05, "iao_charge_in_the_clean_stack": 0.02}, {"atom": "Si96", "bonds_angstrom": {"Si104": 2.349, "Si87": 2.355, "Ge103": 2.436}, "bond_angles_degrees": [90.9, 94.3, 105.0], "iao_charge": -0.18, "iao_charge_in_the_clean_stack": -0.08}, {"atom": "Ge91", "bonds_angstrom": {"Si81": 2.381, "Si102": 2.385, "Si99": 2.454, "Si80": 2.677}, "bond_angles_degrees": [92.6, 93.3, 103.0, 107.0, 112.1, 138.0], "iao_charge": -0.31, "iao_charge_in_the_clean_stack": -0.21}], "distances_across_the_defect_angstrom": {"Si80–Si75": 2.63, "Si80–Ge91": 2.68, "Si80–Si96": 2.7, "Si75–Ge91": 3.6, "Si75–Si96": 3.61, "Si96–Ge91": 3.69}, "new_bonds_angstrom": {"Si75–Si80": 2.63, "Si80–Ge91": 2.68}, "largest_move_of_a_host_atom_angstrom": {"within 5 Å": 1.11, "beyond": 0.27}, "localised_orbitals": [{"eV": 0.31, "spin": "both", "filling": 1.0, "share_on_the_near_atoms": 0.55, "largest_shares": {"Si85": 0.11, "Si75": 0.11, "Si80": 0.05, "Si96": 0.04}}, {"eV": 0.58, "spin": "both", "filling": 1.0, "share_on_the_near_atoms": 0.54, "largest_shares": {"Ge71": 0.1, "Ge91": 0.1, "Si96": 0.09, "Si70": 0.09}}, {"eV": 1.42, "spin": "both", "filling": 0.0, "share_on_the_near_atoms": 0.52, "largest_shares": {"Si80": 0.11, "Si85": 0.06, "Si75": 0.06, "Si96": 0.05}}], "included_correction_for_periodic_images_eV": 0.14, "near_atoms_angstrom": {"Si80": [-0.68, -0.72, -0.76], "Si96": [-1.46, 1.14, 1.04], "Ge91": [1.18, -1.43, 1.03], "Si75": [1.07, 1.08, -1.54], "Si85": [-2.46, -2.46, 0.01], "Si83": [2.51, 2.5, -0.29], "Ge71": [-2.45, 0.06, -2.58], "Si70": [0.04, -2.49, -2.57], "Si104": [-0.38, 2.76, 2.36], "Si99": [2.89, -0.34, 2.41], "Si87": [-2.82, 2.7, -0.09], "Si72": [-0.04, 2.67, -2.87], "Si81": [2.78, -2.78, -0.12], "Ge67": [2.76, 0.02, -2.84], "Si102": [0.47, -3.25, 2.39], "Ge103": [-2.78, 0.41, 2.94], "Si89": [1.16, 3.86, 1.0], "O196": [0.23, 2.04, 3.72]}}, "change of HSE06's formation energy in a cell of twice the area, eV": -0.1, "higher_forms_without_the_electronic_search": {"HSE06": [{"eV_higher": 0.13, "net_spin_moment_mu_B": 2}, {"eV_higher": 0.2, "net_spin_moment_mu_B": 0, "new_bonds_angstrom": {"Si87–Si104": 2.36, "Ge91–Si96": 2.59, "Si96–O196": 1.68}, "broken_bonds_angstrom": {"Si87–Si96": 4.09, "Si104–O196": 3.04}}], "r²SCAN": [{"eV_higher": 0.04, "net_spin_moment_mu_B": 2}, {"eV_higher": 0.29, "net_spin_moment_mu_B": 0, "new_bonds_angstrom": {"Si87–Si104": 2.37, "Ge91–Si96": 2.61, "Si96–O196": 1.69}, "broken_bonds_angstrom": {"Si87–Si96": 4.1, "Si104–O196": 3.05}}, {"eV_higher": 0.9, "net_spin_moment_mu_B": 0, "new_bonds_angstrom": {"Si75–Si80": 2.52, "Si83–Si96": 2.54}, "broken_bonds_angstrom": {"Si74–Si83": 4.05}}]}}], "charges_tried_and_not_held": {"HSE06": {"−3": "an electron lay in the stack's own empty states, wholly or in part"}, "r²SCAN": {"+4": "a hole lay in the stack's own filled states, wholly or in part", "+3": "a hole lay in the stack's own filled states, wholly or in part", "−3": "an electron lay in the stack's own empty states, wholly or in part", "−4": "an electron lay in the stack's own empty states, wholly or in part"}}, "agreement_of_the_functionals": {"formation_energies_of_one_sign": "5 of 5"}, "run_times": ["r²SCAN relaxation in our DFT code, 68 runs (207 to 208 atoms): 37 to 902 s each on 16 vCPUs (AMD EPYC, AMD EPYC 9755, Intel Xeon, Intel Xeon 6975P-C).", "search of the defect's forms with the learned potential PET-MAD, 2 runs (207 atoms): 225 to 252 s each on 16 vCPUs (Intel Xeon).", "r²SCAN single point with a search for lower states in our DFT code, 8 runs (207 to 208 atoms): 97 to 682 s each on 16 vCPUs (AMD EPYC, Intel Xeon).", "r²SCAN rough single points on the proposed forms in our DFT code, 4 runs (207 atoms): 55 to 83 s each on 16 vCPUs (AMD EPYC, Intel Xeon 6975P-C).", "relaxations with a learned potential, and not DFT, 10 runs (207 atoms): 5 to 13 s each on one shared H100.", "HSE06 relaxation in our DFT code, 14 runs (207 to 208 atoms): 214 to 1,260 s each on 16 vCPUs (AMD EPYC, Intel Xeon).", "HSE06 single point with a search for lower states in our DFT code (208 atoms): 34 s on one H100.", "HSE06 single point with a search for lower states in our DFT code, 11 runs (207 atoms): 425 to 1,554 s each on 32 vCPUs (AMD EPYC, AMD EPYC 9755, Intel Xeon).", "HISS single point with a search for lower states in our DFT code, 5 runs (207 atoms): 470 to 885 s each on 32 vCPUs (AMD EPYC, AMD EPYC 9755, Intel Xeon).", "HISS single point with a search for lower states in our DFT code (208 atoms): 58 s on one H200.", "TASK single point with a search for lower states in our DFT code, 6 runs (207 to 208 atoms): 91 to 512 s each on 16 vCPUs (AMD EPYC, Intel Xeon).", "HSE06 relaxation in our DFT code (416 atoms): 40 s on one H200.", "HSE06 relaxation in our DFT code, 5 runs (415 atoms): 31 to 64 s each on one H100."]}